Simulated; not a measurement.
{"formula": "La8MgZn2", "space_group": "C2/m", "property": "Bader charges", "method": {"name": "r²SCAN, with Bader's analysis of the density", "program": "our DFT code", "known_error": "In our tests on over 100 crystals, our DFT code's and VASP's mean charges of an element differed by 0.01 e in the median, and by about 0.3 e at most, in perchlorates, where our DFT code's match a calculation with all the electrons."}, "notes": ["Sites are numbered by element in the order of the structure's list, and are given only where an element's atoms differ by 0.05 e or more.", "A Bader charge is not an oxidation state: in a salt it's usually smaller, and in an alloy it also counts how the atoms share the space.", "Our own script averages the atoms' charges, and gives any maximum of the density on a bond between two like atoms of a non-metal or metalloid to those atoms.", "Electrons between the atoms, as in an electride, count as an atom's unless the density has a maximum there."], "structure": {"cell": {"a": 16.814, "b": 5.542, "c": 8.887, "beta": 120.65}, "sites": [["La", "4i", 0.1024, 0, 0.46], ["La", "4i", 0.1853, 0, 0.9622], ["La", "4i", 0.3518, 0, 0.7829], ["La", "4i", 0.4274, 0, 0.2718], ["Mg", "2a", 0, 0, 0], ["Zn", "4i", 0.2702, 0, 0.373]], "relaxed_in": "r²SCAN", "starting_structure": "a calculated one from the Alexandria database"}, "values": {"mean_charges_e": {"La": 0.44, "Mg": -0.73, "Zn": -1.39}, "charges_of_unlike_sites_e": {"La1": 0.74, "La2": 0.08, "La3": 0.84, "La4": 0.09}, "mean_basin_volumes_Å3": {"La": 32.7, "Mg": 33.0, "Zn": 30.7}}, "ground_state": {"method": "r²SCAN", "program": "our DFT code", "energy_above_hull_meV_per_atom": 31, "magnetic_order": "none"}, "run_times": {"this_property": ["Our DFT code, r²SCAN single point with Bader charges (11 atoms, 270 k-points): 20 s on 16 vCPUs (AMD EPYC)."]}}